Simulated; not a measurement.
{"formula": "LaRh2B2N", "space_group": "I4/mmm", "property": "relaxed structure and formation energy", "method": {"name": "r²SCAN", "program": "dft", "known_error": "On alloys and other crystals with few anions or none in our tests, it missed measured formation enthalpies by 0.05 eV per atom and volumes by 1.5% on average. Its competing phases and elements may have used any of our builds. Put on one zero, their energies agreed within 0.13 meV per atom in nine of ten, but about one magnetic run in fifty ended in another state."}, "notes": ["A learned potential took the relaxation's first steps, and DFT finished it. No distortion of lower symmetry was looked for, except any that an order of spins or orbitals brings, so the crystal may be unstable against one.", "The hull is built from a list of measured and predicted phases of these elements, in the same method. Most of those were relaxed by a learned potential and then loosely by DFT, which in a few left the potential's cell as it was.", "In our tests the cohesive energies of 22 transition metals missed by 0.4 eV per atom on average, and a compound carries its elements' errors in proportion.", "The states at the Fermi level are averaged over about 0.1 eV.", "Our list of phases has no other structure of this formula, so none was compared."], "values": {"formation_energy_eV_per_atom": -1.057, "energy_above_hull_meV_per_atom": 0, "cohesive_energy_eV_per_atom": 6.39, "band_gap_eV": 0.0, "states_at_fermi_level_per_eV_per_atom": 0.15, "unenhanced_sommerfeld_coefficient_mJ_per_K2_per_mol_of_atoms": 0.36, "density_g_per_cm3": 8.36, "volume_Å3_per_atom": 12.58, "magnetic_order": "none", "dimensions_of_bonding": 3, "is_polar": false, "nearest_neighbours_Å": {"B–N": 1.46, "Rh–B": 2.2, "La–N": 2.76}, "neighbours": {"La": "4 N at 2.76 Å, 10 B (8 at 3.12 and 2 at 3.50 Å), 8 Rh at 3.15 Å and 4 La at 3.91 Å", "Rh": "4 B at 2.20 Å, 4 Rh at 2.76 Å and 4 La at 3.15 Å [RhB₄ tetrahedron, angles 102 to 125°]", "B": "1 N at 1.46 Å and 4 Rh at 2.20 Å", "N": "2 B at 1.46 Å (180° apart) and 4 La at 2.76 Å"}, "lowest_mixture_of_other_formulas": [{"formula": "LaRhBN", "space_group": "P4/nmm", "share_of_atoms": 0.456, "formation_energy_eV_per_atom": -1.248, "structure_is_from": "OQMD"}, {"formula": "La2Rh9B6", "space_group": "P6/mmm", "share_of_atoms": 0.41, "formation_energy_eV_per_atom": -0.709, "structure_is_from": "the Materials Project"}, {"formula": "BN", "space_group": "P6_3/mmc", "share_of_atoms": 0.105, "formation_energy_eV_per_atom": -1.379, "structure_is_from": "the Materials Project"}, {"formula": "La2RhB10", "space_group": "Pbam", "share_of_atoms": 0.029, "formation_energy_eV_per_atom": -0.66, "structure_is_by_analogy": true}], "energy_above_that_mixture_meV_per_atom": -32}, "structure": {"cell": {"a": 3.905, "c": 9.902}, "sites": [["La", "2a", 0, 0, 0], ["Rh", "4d", 0, 0.5, 0.25], ["B", "4e", 0, 0, 0.353], ["N", "2b", 0, 0, 0.5]], "relaxed_in": "r²SCAN", "before_relaxation": {"source": "a calculated one, made by putting other elements into a structure from the Materials Project or the Crystallography Open Database and relaxing it with the learned potential PET-OMat", "space_group": "I4/mmm", "cell": {"a": 3.922, "c": 9.928}, "sites": [["La", "2a", 0, 0, 0], ["Rh", "4d", 0, 0.5, 0.25], ["B", "4e", 0, 0, 0.353], ["N", "2b", 0, 0, 0.5]]}}, "notes_on_the_results": {"notes": ["Through its 4 N, La shares edges with 4 La, and corners with 4 La (La–N–La 180°). That count leaves out Rh and B.", "The formation energy is relative to double hcp La, fcc Rh, α-rhombohedral B and N₂ molecules.", "The relaxed crystal is itself among the listed phases, one built by analogy with a form of LaRh₂B₂C.", "No lower state came from starting with parallel spins."]}, "run_times": {"relaxation_and_ground_state": ["The learned potential PET-MAD, first guess at the structure, which DFT may not use (6 atoms): 10 s on 4 vCPUs (AMD EPYC).", "r²SCAN single point, 5 runs (6 atoms): from 6 s (512 k-points, light settings) to 9 s (512 k-points, spin-polarised, light settings) on 4 vCPUs, summing to 40 s.", "r²SCAN relaxation (6 atoms, 512 k-points, 4 steps): 16 s on 4 vCPUs (Intel Xeon).", "r²SCAN relaxation (6 atoms, 1,125 k-points, 5 steps): 7 s on 16 vCPUs (AMD EPYC).", "r²SCAN single point with band energies (6 atoms, 576 k-points, bands at 284 k-points): 11 s on 4 vCPUs (AMD EPYC).", "Together these used 7.0 vCPU-minutes."]}}